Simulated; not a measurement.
{"formula": "ScSe", "space_group": "P6_3/mmc", "property": "Bader charges", "method": {"name": "r²SCAN, with Bader's analysis of the density", "program": "our DFT code", "known_error": "In our tests on over 100 crystals, our DFT code's and VASP's mean charges of an element differed by 0.01 e in the median, and by about 0.3 e at most, in perchlorates, where our DFT code's match a calculation with all the electrons."}, "notes": ["A Bader charge is not an oxidation state: in a salt it's usually smaller, and in an alloy it also counts how the atoms share the space.", "Our own script averages the atoms' charges, and gives any maximum of the density on a bond between two like atoms of a non-metal or metalloid to those atoms.", "Electrons between the atoms, as in an electride, count as an atom's unless the density has a maximum there."], "caution": "The crystal's structure or ground state is in some doubt; see the notes after the results.", "values": {"mean_charges_e": {"Sc": 1.53, "Se": -1.53}, "mean_basin_volumes_Å3": {"Sc": 11.7, "Se": 29.6}}, "structure": {"cell": {"a": 3.808, "c": 6.577}, "sites": [["Sc", "2a", 0, 0, 0], ["Se", "2c", "1/3", "2/3", 0.25]], "relaxed_in": "r²SCAN", "starting_structure": "a calculated one from the Alexandria database"}, "ground_state": {"method": "r²SCAN", "program": "our DFT code", "energy_above_hull_meV_per_atom": 26, "magnetic_order": "none"}, "notes_on_the_results": {"notes": ["The remaining notes are on the crystal's structure and ground state.", "The crystal lies 26 meV per atom above another structure of this formula, one built by analogy with a form of ScTe, in space group P6_3/mmc too but with its atoms arranged differently."]}, "run_times": {"this_property": ["Our DFT code, r²SCAN single point with Bader charges (4 atoms, 2,890 k-points): 14 s on 4 vCPUs (AMD EPYC)."]}}